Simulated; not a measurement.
{"material": "amorphous Al₀.₅Ti₀.₅O₁.₂₇N₀.₃₂ on GaN", "family": "amorphous insulators on GaN and silicon carbide", "design": {"channel": "GaN", "host": "Ti", "guest": "Al", "share": 0.5, "nitrogen": 0.2}, "what": "one periodic stack of amorphous Al₀.₅Ti₀.₅O₁.₂₇N₀.₃₂ and GaN(0001), with two interfaces", "formula": "Al23Ga120Ti23H18N137O64", "method": "Quenched from the melt with the learned potential PET-MAD, and partly relaxed in r²SCAN with the channel's inner planes held. The barriers use this stack's line-up, HSE06 edges for the channel, and dielectric-dependent PBE0 edges for the vibrating glass. The channel is two mirrored halves, whose backs are capped with hydrogen and face each other across a gap.", "check_against_measurements": {"summary": "Barriers for holes were compared with 18 photoemission values from three groups, mostly of simple oxides on GaN. A change of insulator within one group's values was 0.63 eV off, against 1.03 eV for predicting no change, but among the metal oxides alone it was hardly better than predicting no change. Barriers for electrons failed the same check (1.6 eV off, no better than no change), and oxynitrides, the interface's own dipole and the other properties are unchecked.", "properties": {"barrier for holes": {"bar": "missed, with an error in a change of 0.63 eV, where 0.5 was allowed and predicting no change gives 1.03", "least_change_taken_as_resolved": "0.65 eV"}}, "failed": {"barrier for electrons": "an error in a change of 1.63 eV, against a bar of 0.50 and 1.60 for predicting no change"}}, "known_limit": "Against 12 measured cases on GaN and SiC, ten of this method's conduction edges were within about 0.8 eV, as often high as low. MgO's was about 3 eV too low, and that of an oxide of Al and Ti 1.5 eV too high. So a change in the barrier for electrons between insulators was no better than predicting none.", "caveats": ["By our own rule, a cell is partly crystallised if its cations' strongest Bragg peak is over half a perfect crystal's. Glassy ones have 0.15 to 0.4 of it, and some lie between.", "The hybrid's gaps of these glasses can miss those of real films by about 2 eV either way. Silica's is 9.9 eV against a measured 8.9 (Afanas'ev and Stesmans, 2000), and MgO's barriers on GaN are 2.3 eV for holes and 0.1 for electrons, against a measured 1.2 and 2.8 (Supardan and colleagues, 2019)."], "why_null": "On GaN, this method put the conduction edge about 3 eV too low for MgO, and 1.5 eV too high for an oxide of Al and Ti, so it gives no barrier for electrons for insulators like those.", "against_photoemission": "This very pair wasn't compared. In the check's Al₀.₆₄Ti₀.₃₆O₁.₆₈ on GaN, the insulator's conduction edge over the channel's valence edge is 1.55 eV above one group's measured value, and the barrier for holes is 0.66 eV above one group's measured value. Nitrogen moves the valence edge, and this design may miss by another amount.", "quench_ps": 13.8, "partly_crystallised": false, "strongest_bragg_peak_of_the_cations": 0.222, "barriers_ev": {"electrons": null, "holes": 0.081}, "r2scan_gap_at_one_k_point_ev": 1.557, "largest_force_left_ev_angstrom": 0.121, "structure_from_learned_potential": {"lattice_angstrom": [[9.567, 5.524, 0.0], [-9.567, 5.524, 0.0], [0.0, 0.0, 45.402]], "sites_fractional": [["Ga", 0.0026, 0.499, 0.6174], ["Ga", 0.1722, 0.8401, 0.6194], ["Ga", 0.0009, 0.9994, 0.6171], ["Ga", 0.1691, 0.3341, 0.6185], ["Ga", 0.3346, 0.6755, 0.6189], ["Ga", 0.337, 0.1678, 0.6174], ["Ga", 0.5039, 0.4993, 0.6167], ["Ga", 0.6635, 0.8289, 0.6184], ["Ga", 0.5079, 0.004, 0.6196], ["Ga", 0.6691, 0.334, 0.6138], ["Ga", 0.8357, 0.6604, 0.62], ["Ga", 0.841, 0.1647, 0.6176], ["N", 0.167, 0.6701, 0.6047], ["N", 0.3391, 0.0005, 0.6036], ["N", 0.1694, 0.169, 0.6039], ["N", 0.3346, 0.5053, 0.6056], ["N", 0.5001, 0.8353, 0.6039], ["N", 0.5018, 0.3347, 0.6021], ["N", 0.6729, 0.6671, 0.6043], ["N", 0.8317, 0.9939, 0.6037], ["N", 0.6736, 0.1658, 0.6035], ["N", 0.8381, 0.4999, 0.6026], ["N", 0.0013, 0.831, 0.6054], ["N", 0.0035, 0.3325, 0.6036], ["Ga", 0.1669, 0.6677, 0.5612], ["Ga", 0.3343, 0.9997, 0.5611], ["Ga", 0.1674, 0.1673, 0.5609], ["Ga", 0.3331, 0.5009, 0.5614], ["Ga", 0.4998, 0.8339, 0.561], ["Ga", 0.4996, 0.3333, 0.5598], ["Ga", 0.6684, 0.6672, 0.5612], ["Ga", 0.8328, 0.9987, 0.5608], ["Ga", 0.6672, 0.1653, 0.5606], ["Ga", 0.8344, 0.5009, 0.5602], ["Ga", 0.0002, 0.8324, 0.5615], ["Ga", 0.0002, 0.333, 0.5607], ["N", 0.0, 0.5, 0.5467], ["N", 0.1667, 0.8333, 0.5467], ["N", 0.0, 0.0, 0.5467], ["N", 0.1667, 0.3333, 0.5467], ["N", 0.3333, 0.6667, 0.5467], ["N", 0.3333, 0.1667, 0.5467], ["N", 0.5, 0.5, 0.5467], ["N", 0.6667, 0.8333, 0.5467], ["N", 0.5, 0.0, 0.5467], ["N", 0.6667, 0.3333, 0.5467], ["N", 0.8333, 0.6667, 0.5467], ["N", 0.8333, 0.1667, 0.5467], ["Ga", 0.0, 0.5, 0.5036], ["Ga", 0.1667, 0.8333, 0.5036], ["Ga", 0.0, 0.0, 0.5036], ["Ga", 0.1667, 0.3333, 0.5036], ["Ga", 0.3333, 0.6667, 0.5036], ["Ga", 0.3333, 0.1667, 0.5036], ["Ga", 0.5, 0.5, 0.5036], ["Ga", 0.6667, 0.8333, 0.5036], ["Ga", 0.5, 0.0, 0.5036], ["Ga", 0.6667, 0.3333, 0.5036], ["Ga", 0.8333, 0.6667, 0.5036], ["Ga", 0.8333, 0.1667, 0.5036], ["N", 0.1667, 0.6667, 0.4895], ["N", 0.3333, 1.0, 0.4895], ["N", 0.1667, 0.1667, 0.4895], ["N", 0.3333, 0.5, 0.4895], ["N", 0.5, 0.8333, 0.4895], ["N", 0.5, 0.3333, 0.4895], ["N", 0.6667, 0.6667, 0.4895], ["N", 0.8333, 1.0, 0.4895], ["N", 0.6667, 0.1667, 0.4895], ["N", 0.8333, 0.5, 0.4895], ["N", 0.0, 0.8333, 0.4895], ["N", 1.0, 0.3333, 0.4895], ["Ga", 0.1667, 0.6667, 0.4464], ["Ga", 0.3333, 1.0, 0.4464], ["Ga", 0.1667, 0.1667, 0.4464], ["Ga", 0.3333, 0.5, 0.4464], ["Ga", 0.5, 0.8333, 0.4464], ["Ga", 0.5, 0.3333, 0.4464], ["Ga", 0.6667, 0.6667, 0.4464], ["Ga", 0.8333, 1.0, 0.4464], ["Ga", 0.6667, 0.1667, 0.4464], ["Ga", 0.8333, 0.5, 0.4464], ["Ga", 0.0, 0.8333, 0.4464], ["Ga", 1.0, 0.3333, 0.4464], ["N", 0.0, 0.5, 0.4323], ["N", 0.1667, 0.8333, 0.4323], ["N", 0.0, 0.0, 0.4323], ["N", 0.1667, 0.3333, 0.4323], ["N", 0.3333, 0.6667, 0.4323], ["N", 0.3333, 0.1667, 0.4323], ["N", 0.5, 0.5, 0.4323], ["N", 0.6667, 0.8333, 0.4323], ["N", 0.5, 0.0, 0.4323], ["N", 0.6667, 0.3333, 0.4323], ["N", 0.8333, 0.6667, 0.4323], ["N", 0.8333, 0.1667, 0.4323], ["Ga", 0.0, 0.5, 0.3892], ["Ga", 0.1667, 0.8333, 0.3892], ["Ga", 0.0, 0.0, 0.3892], ["Ga", 0.1667, 0.3333, 0.3892], ["Ga", 0.3333, 0.6667, 0.3892], ["Ga", 0.3333, 0.1667, 0.3892], ["Ga", 0.5, 0.5, 0.3892], ["Ga", 0.6667, 0.8333, 0.3892], ["Ga", 0.5, 0.0, 0.3892], ["Ga", 0.6667, 0.3333, 0.3892], ["Ga", 0.8333, 0.6667, 0.3892], ["Ga", 0.8333, 0.1667, 0.3892], ["N", 0.1667, 0.6667, 0.3751], ["N", 0.3333, 1.0, 0.3751], ["N", 0.1667, 0.1667, 0.3751], ["N", 0.3333, 0.5, 0.3751], ["N", 0.5, 0.8333, 0.3751], ["N", 0.5, 0.3333, 0.3751], ["N", 0.6667, 0.6667, 0.3751], ["N", 0.8333, 1.0, 0.3751], ["N", 0.6667, 0.1667, 0.3751], ["N", 0.8333, 0.5, 0.3751], ["N", 0.0, 0.8333, 0.3751], ["N", 1.0, 0.3333, 0.3751], ["H", 0.3333, 1.0, 0.3526], ["H", 0.1667, 0.1667, 0.3526], ["H", 0.3333, 0.5, 0.3526], ["H", 0.5, 0.8333, 0.3526], ["H", 0.6667, 0.6667, 0.3526], ["H", 0.6667, 0.1667, 0.3526], ["H", 0.8333, 0.5, 0.3526], ["H", 0.0, 0.8333, 0.3526], ["H", 1.0, 0.3333, 0.3526], ["Ga", 0.9935, 0.4984, 0.0012], ["Ga", 0.1667, 0.8346, 0.0066], ["Ga", 0.0021, 0.0059, 0.999], ["Ga", 0.1625, 0.3382, 0.0034], ["Ga", 0.3354, 0.6654, 0.9993], ["Ga", 0.3338, 0.1703, 0.0034], ["Ga", 0.4949, 0.4993, 0.0013], ["Ga", 0.6667, 0.838, 0.9972], ["Ga", 0.49, 0.9947, 0.998], ["Ga", 0.6652, 0.3371, 0.0004], ["Ga", 0.8306, 0.6713, 0.9984], ["Ga", 0.833, 0.1676, 0.001], ["N", 0.1666, 0.6662, 0.0129], ["N", 0.3312, 0.0007, 0.0157], ["N", 0.1647, 0.1692, 0.0147], ["N", 0.3328, 0.5029, 0.0162], ["N", 0.5, 0.8351, 0.0134], ["N", 0.5003, 0.3356, 0.0157], ["N", 0.6646, 0.6693, 0.0127], ["N", 0.834, 0.9992, 0.014], ["N", 0.6591, 0.1644, 0.0122], ["N", 0.8304, 0.506, 0.0142], ["N", 0.9986, 0.8352, 0.0134], ["N", 0.9938, 0.3354, 0.0168], ["Ga", 0.1672, 0.6648, 0.0576], ["Ga", 0.3351, 0.001, 0.0586], ["Ga", 0.1657, 0.1666, 0.0577], ["Ga", 0.3339, 0.5008, 0.0581], ["Ga", 0.5008, 0.8338, 0.0564], ["Ga", 0.5009, 0.3344, 0.058], ["Ga", 0.6664, 0.6675, 0.0564], ["Ga", 0.833, 0.9995, 0.0568], ["Ga", 0.6654, 0.1661, 0.0564], ["Ga", 0.8327, 0.5009, 0.0572], ["Ga", 0.998, 0.8334, 0.0576], ["Ga", 0.9988, 0.3332, 0.0585], ["N", 0.0, 0.5, 0.0713], ["N", 0.1667, 0.8333, 0.0713], ["N", 0.0, 0.0, 0.0713], ["N", 0.1667, 0.3333, 0.0713], ["N", 0.3333, 0.6667, 0.0713], ["N", 0.3333, 0.1667, 0.0713], ["N", 0.5, 0.5, 0.0713], ["N", 0.6667, 0.8333, 0.0713], ["N", 0.5, 0.0, 0.0713], ["N", 0.6667, 0.3333, 0.0713], ["N", 0.8333, 0.6667, 0.0713], ["N", 0.8333, 0.1667, 0.0713], ["Ga", 0.0, 0.5, 0.1144], ["Ga", 0.1667, 0.8333, 0.1144], ["Ga", 0.0, 0.0, 0.1144], ["Ga", 0.1667, 0.3333, 0.1144], ["Ga", 0.3333, 0.6667, 0.1144], ["Ga", 0.3333, 0.1667, 0.1144], ["Ga", 0.5, 0.5, 0.1144], ["Ga", 0.6667, 0.8333, 0.1144], ["Ga", 0.5, 0.0, 0.1144], ["Ga", 0.6667, 0.3333, 0.1144], ["Ga", 0.8333, 0.6667, 0.1144], ["Ga", 0.8333, 0.1667, 0.1144], ["N", 0.1667, 0.6667, 0.1285], ["N", 0.3333, 1.0, 0.1285], ["N", 0.1667, 0.1667, 0.1285], ["N", 0.3333, 0.5, 0.1285], ["N", 0.5, 0.8333, 0.1285], ["N", 0.5, 0.3333, 0.1285], ["N", 0.6667, 0.6667, 0.1285], ["N", 0.8333, 1.0, 0.1285], ["N", 0.6667, 0.1667, 0.1285], ["N", 0.8333, 0.5, 0.1285], ["N", 0.0, 0.8333, 0.1285], ["N", 1.0, 0.3333, 0.1285], ["Ga", 0.1667, 0.6667, 0.1716], ["Ga", 0.3333, 1.0, 0.1716], ["Ga", 0.1667, 0.1667, 0.1716], ["Ga", 0.3333, 0.5, 0.1716], ["Ga", 0.5, 0.8333, 0.1716], ["Ga", 0.5, 0.3333, 0.1716], ["Ga", 0.6667, 0.6667, 0.1716], ["Ga", 0.8333, 1.0, 0.1716], ["Ga", 0.6667, 0.1667, 0.1716], ["Ga", 0.8333, 0.5, 0.1716], ["Ga", 0.0, 0.8333, 0.1716], ["Ga", 1.0, 0.3333, 0.1716], ["N", 0.0, 0.5, 0.1857], ["N", 0.1667, 0.8333, 0.1857], ["N", 0.0, 0.0, 0.1857], ["N", 0.1667, 0.3333, 0.1857], ["N", 0.3333, 0.6667, 0.1857], ["N", 0.3333, 0.1667, 0.1857], ["N", 0.5, 0.5, 0.1857], ["N", 0.6667, 0.8333, 0.1857], ["N", 0.5, 0.0, 0.1857], ["N", 0.6667, 0.3333, 0.1857], ["N", 0.8333, 0.6667, 0.1857], ["N", 0.8333, 0.1667, 0.1857], ["Ga", 0.0, 0.5, 0.2288], ["Ga", 0.1667, 0.8333, 0.2288], ["Ga", 0.0, 0.0, 0.2288], ["Ga", 0.1667, 0.3333, 0.2288], ["Ga", 0.3333, 0.6667, 0.2288], ["Ga", 0.3333, 0.1667, 0.2288], ["Ga", 0.5, 0.5, 0.2288], ["Ga", 0.6667, 0.8333, 0.2288], ["Ga", 0.5, 0.0, 0.2288], ["Ga", 0.6667, 0.3333, 0.2288], ["Ga", 0.8333, 0.6667, 0.2288], ["Ga", 0.8333, 0.1667, 0.2288], ["N", 0.1667, 0.6667, 0.2429], ["N", 0.3333, 1.0, 0.2429], ["N", 0.1667, 0.1667, 0.2429], ["N", 0.3333, 0.5, 0.2429], ["N", 0.5, 0.8333, 0.2429], ["N", 0.5, 0.3333, 0.2429], ["N", 0.6667, 0.6667, 0.2429], ["N", 0.8333, 1.0, 0.2429], ["N", 0.6667, 0.1667, 0.2429], ["N", 0.8333, 0.5, 0.2429], ["N", 0.0, 0.8333, 0.2429], ["N", 1.0, 0.3333, 0.2429], ["H", 0.3333, 1.0, 0.2654], ["H", 0.1667, 0.1667, 0.2654], ["H", 0.3333, 0.5, 0.2654], ["H", 0.5, 0.8333, 0.2654], ["H", 0.6667, 0.6667, 0.2654], ["H", 0.6667, 0.1667, 0.2654], ["H", 0.8333, 0.5, 0.2654], ["H", 0.0, 0.8333, 0.2654], ["H", 1.0, 0.3333, 0.2654], ["Ti", 0.531, 0.6416, 0.6801], ["O", 0.7474, 0.9684, 0.7102], ["Ti", 0.479, 0.3283, 0.9379], ["O", 0.0234, 0.0123, 0.7564], ["Ti", 0.4109, 0.8462, 0.7475], ["O", 0.5615, 0.6247, 0.8556], ["O", 0.2521, 0.3865, 0.8537], ["O", 0.0656, 0.9146, 0.8078], ["O", 0.3096, 0.148, 0.7519], ["O", 0.5846, 0.9818, 0.9172], ["O", 0.8833, 0.5097, 0.9067], ["O", 0.5334, 0.2239, 0.7075], ["Al", 0.4044, 0.1987, 0.833], ["O", 0.4865, 0.6501, 0.9125], ["O", 0.364, 0.1742, 0.6564], ["Ti", 0.7733, 0.0884, 0.9266], ["Ti", 0.4448, 0.1088, 0.7391], ["Al", 0.6149, 0.6286, 0.8932], ["O", 0.0226, 0.2098, 0.7161], ["Al", 0.8669, 0.1265, 0.8334], ["N", 0.3501, 0.5393, 0.702], ["O", 0.0601, 0.4134, 0.802], ["O", 0.9437, 0.2638, 0.8596], ["O", 0.7898, 0.773, 0.9003], ["O", 0.5467, 0.8176, 0.8081], ["Al", 0.8447, 0.8607, 0.9381], ["O", 0.5118, 0.5082, 0.6569], ["Al", 0.1935, 0.1026, 0.9391], ["O", 0.7562, 0.1375, 0.8059], ["O", 0.8394, 0.6984, 0.9561], ["O", 0.0253, 0.1531, 0.8155], ["N", 0.5521, 0.0281, 0.7611], ["Al", 0.8791, 0.3773, 0.8784], ["Al", 0.6606, 0.7798, 0.8322], ["O", 0.3597, 0.6538, 0.9591], ["O", 0.5395, 0.457, 0.8061], ["Ti", 0.9612, 0.4834, 0.7842], ["N", 0.3566, 0.9155, 0.7173], ["O", 0.9595, 0.4886, 0.961], ["N", 0.6809, 0.8535, 0.9551], ["Al", 0.1272, 0.0752, 0.8273], ["O", 0.9899, 0.8192, 0.7031], ["O", 0.8653, 0.3528, 0.7526], ["O", 0.5025, 0.5041, 0.7533], ["Al", 0.1626, 0.9598, 0.8776], ["N", 0.8605, 0.1843, 0.9606], ["N", 0.7836, 0.2525, 0.7], ["Ti", 0.1787, 0.3348, 0.8011], ["N", 0.6161, 0.4736, 0.9106], ["O", 0.3497, 0.5301, 0.8102], ["N", 0.2336, 0.3375, 0.7605], ["Al", 0.8723, 0.9377, 0.8784], ["O", 0.2987, 0.6442, 0.7639], ["Al", 0.0559, 0.1654, 0.6792], ["O", 0.023, 0.995, 0.9579], ["O", 0.0476, 0.017, 0.8658], ["Ti", 0.7167, 0.0746, 0.6831], ["O", 0.3053, 0.6956, 0.6616], ["Ti", 0.5074, 0.7962, 0.9353], ["Ti", 0.2957, 0.4586, 0.9378], ["Al", 0.5869, 0.3279, 0.8837], ["O", 0.2921, 0.2828, 0.9242], ["O", 0.4678, 0.3333, 0.8591], ["O", 0.0867, 0.7828, 0.8679], ["O", 0.0497, 0.6734, 0.7893], ["Ti", 0.9084, 0.8747, 0.7796], ["O", 0.4557, 0.4601, 0.9616], ["Al", 0.4251, 0.4535, 0.8378], ["O", 0.8629, 0.267, 0.9103], ["O", 0.3416, 0.1578, 0.9635], ["N", 0.2602, 0.7319, 0.8344], ["O", 0.8389, 0.6134, 0.6592], ["Al", 0.1448, 0.1599, 0.7369], ["O", 0.063, 0.5141, 0.8702], ["Al", 0.709, 0.3351, 0.7267], ["Ti", 0.1864, 0.5076, 0.6808], ["Ti", 0.7113, 0.8212, 0.734], ["O", 0.5271, 0.1746, 0.8155], ["O", 0.1687, 0.1144, 0.7007], ["O", 0.15, 0.4209, 0.9106], ["Ti", 0.3518, 0.694, 0.8041], ["O", 0.3254, 0.8133, 0.902], ["O", 0.7999, 0.4991, 0.7085], ["Al", 0.1172, 0.3845, 0.8715], ["O", 0.1508, 0.3345, 0.6606], ["Al", 0.6533, 0.9802, 0.7864], ["O", 0.7157, 0.3199, 0.8654], ["O", 0.6085, 0.7995, 0.6577], ["Al", 0.832, 0.4434, 0.6728], ["N", 0.584, 0.2983, 0.7599], ["O", 0.7639, 0.7216, 0.8128], ["O", 0.8863, 0.0175, 0.9137], ["Al", 0.9443, 0.3121, 0.7218], ["O", 0.2017, 0.8783, 0.661], ["N", 0.2195, 0.9859, 0.9154], ["Ti", 0.6694, 0.2507, 0.7914], ["O", 0.2696, 0.0383, 0.846], ["O", 0.4167, 0.9351, 0.96], ["Al", 0.5147, 0.1876, 0.6697], ["Al", 0.3481, 0.8714, 0.6769], ["O", 0.8651, 0.1326, 0.6579], ["O", 0.0243, 0.0142, 0.6573], ["Al", 0.1114, 0.9521, 0.6819], ["Ti", 0.9936, 0.3591, 0.9423], ["O", 0.0859, 0.4807, 0.7128], ["Ti", 0.4157, 0.3267, 0.7728], ["N", 0.5225, 0.0199, 0.6629], ["N", 0.2937, 0.2442, 0.8105], ["N", 0.8025, 0.715, 0.7573], ["Ti", 0.3875, 0.9854, 0.922], ["O", 0.6719, 0.3274, 0.6545], ["O", 0.6559, 0.3734, 0.9603], ["N", 0.1553, 0.374, 0.9638], ["O", 0.3162, 0.8606, 0.7846], ["N", 0.7723, 0.9477, 0.8489], ["Ti", 0.3573, 0.5292, 0.7426], ["Ti", 0.788, 0.5251, 0.9346], ["Ti", 0.1764, 0.8203, 0.8099], ["O", 0.5265, 0.7592, 0.7378], ["O", 0.764, 0.924, 0.7719], ["O", 0.6875, 0.6857, 0.7033], ["N", 0.7928, 0.4489, 0.8002], ["Ti", 0.7128, 0.5711, 0.7878], ["Al", 0.8385, 0.6696, 0.6968], ["O", 0.9975, 0.4812, 0.6581], ["Ti", 0.19, 0.7043, 0.8723], ["O", 0.4961, 0.1927, 0.9118]]}, "structure_after_r2scan": {"lattice_angstrom": [[9.567, 5.524, 0.0], [-9.567, 5.524, 0.0], [0.0, 0.0, 45.402]], "sites_fractional": [["Ga", 0.002, 0.4987, 0.6175], ["Ga", 0.1715, 0.8395, 0.6193], ["Ga", 0.0003, 0.0001, 0.6177], ["Ga", 0.1673, 0.3329, 0.6182], ["Ga", 0.3348, 0.6757, 0.6195], ["Ga", 0.3368, 0.1679, 0.6171], ["Ga", 0.5041, 0.4987, 0.6173], ["Ga", 0.6618, 0.8269, 0.6186], ["Ga", 0.5067, 0.0045, 0.6194], ["Ga", 0.6689, 0.3343, 0.614], ["Ga", 0.8354, 0.6592, 0.6204], ["Ga", 0.8361, 0.1637, 0.6157], ["N", 0.1669, 0.6698, 0.6046], ["N", 0.3377, 0.0002, 0.6035], ["N", 0.1685, 0.1683, 0.6038], ["N", 0.3348, 0.505, 0.606], ["N", 0.4999, 0.8355, 0.604], ["N", 0.5018, 0.3349, 0.602], ["N", 0.6725, 0.666, 0.6044], ["N", 0.8309, 0.9922, 0.6035], ["N", 0.6704, 0.166, 0.6027], ["N", 0.8379, 0.4997, 0.6026], ["N", 0.0008, 0.8316, 0.6057], ["N", 0.0027, 0.3324, 0.6032], ["Ga", 0.1669, 0.6677, 0.5614], ["Ga", 0.3342, 0.9997, 0.5611], ["Ga", 0.1671, 0.1672, 0.5609], ["Ga", 0.3334, 0.5012, 0.5617], ["Ga", 0.4998, 0.834, 0.5612], ["Ga", 0.4997, 0.3335, 0.56], ["Ga", 0.6684, 0.667, 0.5614], ["Ga", 0.8327, 0.998, 0.5608], ["Ga", 0.6664, 0.1655, 0.5603], ["Ga", 0.8345, 0.5009, 0.5604], ["Ga", 0.9999, 0.8324, 0.5619], ["Ga", 0.0004, 0.3335, 0.5606], ["N", 0.0, 0.5, 0.5467], ["N", 0.1667, 0.8333, 0.5467], ["N", 0.0, 0.0, 0.5467], ["N", 0.1667, 0.3333, 0.5467], ["N", 0.3333, 0.6667, 0.5467], ["N", 0.3333, 0.1667, 0.5467], ["N", 0.5, 0.5, 0.5467], ["N", 0.6667, 0.8333, 0.5467], ["N", 0.5, 0.0, 0.5467], ["N", 0.6667, 0.3333, 0.5467], ["N", 0.8333, 0.6667, 0.5467], ["N", 0.8333, 0.1667, 0.5467], ["Ga", 0.0, 0.5, 0.5036], ["Ga", 0.1667, 0.8333, 0.5036], ["Ga", 0.0, 0.0, 0.5036], ["Ga", 0.1667, 0.3333, 0.5036], ["Ga", 0.3333, 0.6667, 0.5036], ["Ga", 0.3333, 0.1667, 0.5036], ["Ga", 0.5, 0.5, 0.5036], ["Ga", 0.6667, 0.8333, 0.5036], ["Ga", 0.5, 0.0, 0.5036], ["Ga", 0.6667, 0.3333, 0.5036], ["Ga", 0.8333, 0.6667, 0.5036], ["Ga", 0.8333, 0.1667, 0.5036], ["N", 0.1667, 0.6667, 0.4895], ["N", 0.3333, 1.0, 0.4895], ["N", 0.1667, 0.1667, 0.4895], ["N", 0.3333, 0.5, 0.4895], ["N", 0.5, 0.8333, 0.4895], ["N", 0.5, 0.3333, 0.4895], ["N", 0.6667, 0.6667, 0.4895], ["N", 0.8333, 1.0, 0.4895], ["N", 0.6667, 0.1667, 0.4895], ["N", 0.8333, 0.5, 0.4895], ["N", 0.0, 0.8333, 0.4895], ["N", 1.0, 0.3333, 0.4895], ["Ga", 0.1667, 0.6667, 0.4464], ["Ga", 0.3333, 1.0, 0.4464], ["Ga", 0.1667, 0.1667, 0.4464], ["Ga", 0.3333, 0.5, 0.4464], ["Ga", 0.5, 0.8333, 0.4464], ["Ga", 0.5, 0.3333, 0.4464], ["Ga", 0.6667, 0.6667, 0.4464], ["Ga", 0.8333, 1.0, 0.4464], ["Ga", 0.6667, 0.1667, 0.4464], ["Ga", 0.8333, 0.5, 0.4464], ["Ga", 0.0, 0.8333, 0.4464], ["Ga", 1.0, 0.3333, 0.4464], ["N", 0.0, 0.5, 0.4323], ["N", 0.1667, 0.8333, 0.4323], ["N", 0.0, 0.0, 0.4323], ["N", 0.1667, 0.3333, 0.4323], ["N", 0.3333, 0.6667, 0.4323], ["N", 0.3333, 0.1667, 0.4323], ["N", 0.5, 0.5, 0.4323], ["N", 0.6667, 0.8333, 0.4323], ["N", 0.5, 0.0, 0.4323], ["N", 0.6667, 0.3333, 0.4323], ["N", 0.8333, 0.6667, 0.4323], ["N", 0.8333, 0.1667, 0.4323], ["Ga", 0.0, 0.5, 0.3892], ["Ga", 0.1667, 0.8333, 0.3892], ["Ga", 0.0, 0.0, 0.3892], ["Ga", 0.1667, 0.3333, 0.3892], ["Ga", 0.3333, 0.6667, 0.3892], ["Ga", 0.3333, 0.1667, 0.3892], ["Ga", 0.5, 0.5, 0.3892], ["Ga", 0.6667, 0.8333, 0.3892], ["Ga", 0.5, 0.0, 0.3892], ["Ga", 0.6667, 0.3333, 0.3892], ["Ga", 0.8333, 0.6667, 0.3892], ["Ga", 0.8333, 0.1667, 0.3892], ["N", 0.1667, 0.6667, 0.3751], ["N", 0.3333, 1.0, 0.3751], ["N", 0.1667, 0.1667, 0.3751], ["N", 0.3333, 0.5, 0.3751], ["N", 0.5, 0.8333, 0.3751], ["N", 0.5, 0.3333, 0.3751], ["N", 0.6667, 0.6667, 0.3751], ["N", 0.8333, 1.0, 0.3751], ["N", 0.6667, 0.1667, 0.3751], ["N", 0.8333, 0.5, 0.3751], ["N", 0.0, 0.8333, 0.3751], ["N", 1.0, 0.3333, 0.3751], ["H", 0.3333, 1.0, 0.3526], ["H", 0.1667, 0.1667, 0.3526], ["H", 0.3333, 0.5, 0.3526], ["H", 0.5, 0.8333, 0.3526], ["H", 0.6667, 0.6667, 0.3526], ["H", 0.6667, 0.1667, 0.3526], ["H", 0.8333, 0.5, 0.3526], ["H", 0.0, 0.8333, 0.3526], ["H", 1.0, 0.3333, 0.3526], ["Ga", 0.9929, 0.497, 0.0007], ["Ga", 0.1667, 0.8334, 0.006], ["Ga", 0.0032, 0.0045, 0.9986], ["Ga", 0.1627, 0.3376, 0.0029], ["Ga", 0.3359, 0.6647, 0.9987], ["Ga", 0.334, 0.1683, 0.0025], ["Ga", 0.4947, 0.4975, 0.0005], ["Ga", 0.6678, 0.8371, 0.9969], ["Ga", 0.4898, 0.9931, 0.9977], ["Ga", 0.6648, 0.3353, 0.9999], ["Ga", 0.8309, 0.6699, 0.9982], ["Ga", 0.8329, 0.1662, 0.0005], ["N", 0.1665, 0.6649, 0.0127], ["N", 0.3314, 0.9992, 0.0155], ["N", 0.1656, 0.1686, 0.0143], ["N", 0.3333, 0.5021, 0.0158], ["N", 0.5004, 0.8339, 0.0132], ["N", 0.5, 0.3342, 0.0153], ["N", 0.6644, 0.6676, 0.0125], ["N", 0.8352, 0.9986, 0.0138], ["N", 0.6592, 0.1632, 0.0122], ["N", 0.83, 0.5045, 0.014], ["N", 0.9987, 0.8339, 0.0135], ["N", 0.9939, 0.3345, 0.0165], ["Ga", 0.1672, 0.6647, 0.0573], ["Ga", 0.3351, 0.001, 0.0583], ["Ga", 0.1658, 0.1666, 0.0573], ["Ga", 0.334, 0.5007, 0.0578], ["Ga", 0.5009, 0.8336, 0.0562], ["Ga", 0.5007, 0.3343, 0.0576], ["Ga", 0.6662, 0.6673, 0.0561], ["Ga", 0.8332, 0.9994, 0.0566], ["Ga", 0.6653, 0.166, 0.0562], ["Ga", 0.8325, 0.5008, 0.0569], ["Ga", 0.998, 0.8333, 0.0574], ["Ga", 0.9988, 0.3331, 0.0582], ["N", 0.0, 0.5, 0.0713], ["N", 0.1667, 0.8333, 0.0713], ["N", 0.0, 0.0, 0.0713], ["N", 0.1667, 0.3333, 0.0713], ["N", 0.3333, 0.6667, 0.0713], ["N", 0.3333, 0.1667, 0.0713], ["N", 0.5, 0.5, 0.0713], ["N", 0.6667, 0.8333, 0.0713], ["N", 0.5, 0.0, 0.0713], ["N", 0.6667, 0.3333, 0.0713], ["N", 0.8333, 0.6667, 0.0713], ["N", 0.8333, 0.1667, 0.0713], ["Ga", 0.0, 0.5, 0.1144], ["Ga", 0.1667, 0.8333, 0.1144], ["Ga", 0.0, 0.0, 0.1144], ["Ga", 0.1667, 0.3333, 0.1144], ["Ga", 0.3333, 0.6667, 0.1144], ["Ga", 0.3333, 0.1667, 0.1144], ["Ga", 0.5, 0.5, 0.1144], ["Ga", 0.6667, 0.8333, 0.1144], ["Ga", 0.5, 0.0, 0.1144], ["Ga", 0.6667, 0.3333, 0.1144], ["Ga", 0.8333, 0.6667, 0.1144], ["Ga", 0.8333, 0.1667, 0.1144], ["N", 0.1667, 0.6667, 0.1285], ["N", 0.3333, 1.0, 0.1285], ["N", 0.1667, 0.1667, 0.1285], ["N", 0.3333, 0.5, 0.1285], ["N", 0.5, 0.8333, 0.1285], ["N", 0.5, 0.3333, 0.1285], ["N", 0.6667, 0.6667, 0.1285], ["N", 0.8333, 1.0, 0.1285], ["N", 0.6667, 0.1667, 0.1285], ["N", 0.8333, 0.5, 0.1285], ["N", 0.0, 0.8333, 0.1285], ["N", 1.0, 0.3333, 0.1285], ["Ga", 0.1667, 0.6667, 0.1716], ["Ga", 0.3333, 1.0, 0.1716], ["Ga", 0.1667, 0.1667, 0.1716], ["Ga", 0.3333, 0.5, 0.1716], ["Ga", 0.5, 0.8333, 0.1716], ["Ga", 0.5, 0.3333, 0.1716], ["Ga", 0.6667, 0.6667, 0.1716], ["Ga", 0.8333, 1.0, 0.1716], ["Ga", 0.6667, 0.1667, 0.1716], ["Ga", 0.8333, 0.5, 0.1716], ["Ga", 0.0, 0.8333, 0.1716], ["Ga", 1.0, 0.3333, 0.1716], ["N", 0.0, 0.5, 0.1857], ["N", 0.1667, 0.8333, 0.1857], ["N", 0.0, 0.0, 0.1857], ["N", 0.1667, 0.3333, 0.1857], ["N", 0.3333, 0.6667, 0.1857], ["N", 0.3333, 0.1667, 0.1857], ["N", 0.5, 0.5, 0.1857], ["N", 0.6667, 0.8333, 0.1857], ["N", 0.5, 0.0, 0.1857], ["N", 0.6667, 0.3333, 0.1857], ["N", 0.8333, 0.6667, 0.1857], ["N", 0.8333, 0.1667, 0.1857], ["Ga", 0.0, 0.5, 0.2288], ["Ga", 0.1667, 0.8333, 0.2288], ["Ga", 0.0, 0.0, 0.2288], ["Ga", 0.1667, 0.3333, 0.2288], ["Ga", 0.3333, 0.6667, 0.2288], ["Ga", 0.3333, 0.1667, 0.2288], ["Ga", 0.5, 0.5, 0.2288], ["Ga", 0.6667, 0.8333, 0.2288], ["Ga", 0.5, 0.0, 0.2288], ["Ga", 0.6667, 0.3333, 0.2288], ["Ga", 0.8333, 0.6667, 0.2288], ["Ga", 0.8333, 0.1667, 0.2288], ["N", 0.1667, 0.6667, 0.2429], ["N", 0.3333, 1.0, 0.2429], ["N", 0.1667, 0.1667, 0.2429], ["N", 0.3333, 0.5, 0.2429], ["N", 0.5, 0.8333, 0.2429], ["N", 0.5, 0.3333, 0.2429], ["N", 0.6667, 0.6667, 0.2429], ["N", 0.8333, 1.0, 0.2429], ["N", 0.6667, 0.1667, 0.2429], ["N", 0.8333, 0.5, 0.2429], ["N", 0.0, 0.8333, 0.2429], ["N", 1.0, 0.3333, 0.2429], ["H", 0.3333, 1.0, 0.2654], ["H", 0.1667, 0.1667, 0.2654], ["H", 0.3333, 0.5, 0.2654], ["H", 0.5, 0.8333, 0.2654], ["H", 0.6667, 0.6667, 0.2654], ["H", 0.6667, 0.1667, 0.2654], ["H", 0.8333, 0.5, 0.2654], ["H", 0.0, 0.8333, 0.2654], ["H", 1.0, 0.3333, 0.2654], ["Ti", 0.5355, 0.6318, 0.681], ["O", 0.7487, 0.9755, 0.7084], ["Ti", 0.4797, 0.325, 0.9372], ["O", 0.0175, 0.9956, 0.7545], ["Ti", 0.409, 0.8395, 0.7471], ["O", 0.5638, 0.6206, 0.8553], ["O", 0.2572, 0.3859, 0.8534], ["O", 0.0754, 0.9128, 0.8065], ["O", 0.3137, 0.1469, 0.7523], ["O", 0.5874, 0.9761, 0.9165], ["O", 0.884, 0.5044, 0.9069], ["O", 0.5384, 0.2185, 0.7079], ["Al", 0.4078, 0.1949, 0.8324], ["O", 0.4898, 0.6504, 0.9122], ["O", 0.3643, 0.1786, 0.656], ["Ti", 0.7744, 0.0829, 0.9261], ["Ti", 0.4476, 0.1046, 0.7397], ["Al", 0.6158, 0.6251, 0.893], ["O", 0.0264, 0.2057, 0.7153], ["Al", 0.8696, 0.1213, 0.8333], ["N", 0.3487, 0.5333, 0.6996], ["O", 0.0633, 0.4065, 0.803], ["O", 0.9475, 0.26, 0.859], ["O", 0.7908, 0.7683, 0.9004], ["O", 0.5515, 0.8103, 0.8077], ["Al", 0.8458, 0.8565, 0.9379], ["O", 0.5202, 0.5008, 0.6575], ["Al", 0.194, 0.0971, 0.9384], ["O", 0.7609, 0.1296, 0.8049], ["O", 0.84, 0.6949, 0.956], ["O", 0.0266, 0.1438, 0.8151], ["N", 0.5515, 0.0186, 0.7607], ["Al", 0.8819, 0.3718, 0.8779], ["Al", 0.6643, 0.7785, 0.833], ["O", 0.3592, 0.6508, 0.9587], ["O", 0.5474, 0.4615, 0.8041], ["Ti", 0.9651, 0.4755, 0.7857], ["N", 0.3549, 0.9134, 0.7175], ["O", 0.9575, 0.4847, 0.9607], ["N", 0.6837, 0.8527, 0.9548], ["Al", 0.1312, 0.07, 0.8269], ["O", 0.9935, 0.816, 0.7031], ["O", 0.87, 0.3493, 0.753], ["O", 0.4855, 0.4876, 0.7487], ["Al", 0.1621, 0.9517, 0.8764], ["N", 0.8577, 0.182, 0.9603], ["N", 0.7948, 0.2633, 0.6994], ["Ti", 0.1808, 0.3266, 0.8009], ["N", 0.617, 0.4687, 0.9103], ["O", 0.3522, 0.5213, 0.8084], ["N", 0.2214, 0.3255, 0.7599], ["Al", 0.8729, 0.9334, 0.8783], ["O", 0.3034, 0.6386, 0.7627], ["Al", 0.0817, 0.1732, 0.6807], ["O", 0.0245, 0.9913, 0.9576], ["O", 0.0458, 0.0065, 0.8649], ["Ti", 0.7136, 0.0834, 0.6825], ["O", 0.3001, 0.6965, 0.6613], ["Ti", 0.5092, 0.794, 0.9354], ["Ti", 0.2938, 0.4532, 0.9376], ["Al", 0.5888, 0.3241, 0.8831], ["O", 0.293, 0.2781, 0.9238], ["O", 0.474, 0.3325, 0.8578], ["O", 0.0971, 0.7808, 0.8626], ["O", 0.0491, 0.6643, 0.7929], ["Ti", 0.9101, 0.863, 0.7801], ["O", 0.4552, 0.4564, 0.961], ["Al", 0.4284, 0.451, 0.8368], ["O", 0.8651, 0.2605, 0.9096], ["O", 0.3413, 0.1511, 0.9628], ["N", 0.272, 0.7227, 0.8356], ["O", 0.8403, 0.6112, 0.6593], ["Al", 0.1459, 0.1488, 0.7383], ["O", 0.0641, 0.5092, 0.8703], ["Al", 0.7146, 0.3345, 0.7278], ["Ti", 0.1866, 0.5086, 0.6806], ["Ti", 0.7112, 0.8317, 0.7319], ["O", 0.5279, 0.1631, 0.8163], ["O", 0.1803, 0.1122, 0.7017], ["O", 0.1526, 0.4165, 0.9101], ["Ti", 0.357, 0.6881, 0.8036], ["O", 0.328, 0.8126, 0.9018], ["O", 0.7996, 0.497, 0.7088], ["Al", 0.1207, 0.3811, 0.8708], ["O", 0.1513, 0.3329, 0.66], ["Al", 0.6543, 0.9716, 0.7861], ["O", 0.7189, 0.3176, 0.8653], ["O", 0.5971, 0.7818, 0.6571], ["Al", 0.8322, 0.4354, 0.674], ["N", 0.5874, 0.2916, 0.7604], ["O", 0.7808, 0.7318, 0.8156], ["O", 0.8899, 0.0139, 0.9136], ["Al", 0.9507, 0.3104, 0.7221], ["O", 0.2024, 0.8805, 0.6605], ["N", 0.2178, 0.9788, 0.9144], ["Ti", 0.6709, 0.2415, 0.7925], ["O", 0.2726, 0.0379, 0.8461], ["O", 0.4212, 0.933, 0.9596], ["Al", 0.5125, 0.1894, 0.67], ["Al", 0.3473, 0.8714, 0.6771], ["O", 0.8419, 0.1272, 0.6551], ["O", 0.0292, 0.0204, 0.658], ["Al", 0.1126, 0.9495, 0.6823], ["Ti", 0.9914, 0.355, 0.9419], ["O", 0.0944, 0.4794, 0.714], ["Ti", 0.4259, 0.3293, 0.7718], ["N", 0.5194, 0.0212, 0.6624], ["N", 0.2999, 0.2427, 0.8098], ["N", 0.8126, 0.6927, 0.7614], ["Ti", 0.3875, 0.9823, 0.9216], ["O", 0.6722, 0.3244, 0.6545], ["O", 0.6546, 0.3668, 0.9598], ["N", 0.1514, 0.3679, 0.9632], ["O", 0.3151, 0.845, 0.7862], ["N", 0.7701, 0.9466, 0.8499], ["Ti", 0.3371, 0.5093, 0.7409], ["Ti", 0.7897, 0.5202, 0.9348], ["Ti", 0.1781, 0.8119, 0.8124], ["O", 0.5271, 0.7636, 0.7332], ["O", 0.7615, 0.9129, 0.7702], ["O", 0.6978, 0.6916, 0.7043], ["N", 0.7984, 0.4328, 0.8032], ["Ti", 0.7358, 0.5717, 0.7937], ["Al", 0.8423, 0.6667, 0.697], ["O", 0.9981, 0.4792, 0.6581], ["Ti", 0.1959, 0.6988, 0.872], ["O", 0.4962, 0.1883, 0.911]]}, "definitions": "The barrier for holes is the channel's valence edge less the insulator's, and that for electrons is the insulator's conduction edge less the channel's. By our own rule, the glass's valence edge passes over one filled level for every 20 anions, which in oxides usually puts it 0.2 to 0.7 eV under the highest, and with nitrogen can put it further. Its conduction edge passes over up to as many empty levels that are spread over fewer than ten atoms.", "run_times": ["r²SCAN and HSE06 on the channel's crystal (4 atoms): 11 s on 16 vCPUs (Intel Xeon).", "melt, quench and vibrations of the glass with PET-MAD, 6 runs (114 atoms): 3,258 to 14,313 s each on 4 vCPUs (AMD EPYC).", "r²SCAN relaxation of the glass in the DFT code, 6 runs (114 atoms): 210 to 437 s each on 16 vCPUs (AMD EPYC, Intel Xeon).", "levels of the glass in the DFT code, once with HSE06 and twice with dielectric-dependent PBE0, 6 runs (114 atoms): 281 to 452 s each on 16 vCPUs (AMD EPYC, Intel Xeon).", "melt and quench of the insulator on the channel with PET-MAD, 10 runs (295 atoms): 728 to 14,176 s each on 16 vCPUs (AMD EPYC, Intel Xeon).", "r²SCAN relaxation of the stack in the DFT code, 10 runs (385 atoms): 306 to 834 s each on 16 vCPUs (AMD EPYC, Intel Xeon)."]}